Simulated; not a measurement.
{"formula": "SnOF2", "space_group": "Pca2_1", "property": "electric field gradients and quadrupole couplings", "method": {"name": "r²SCAN+rVV10", "program": "dft", "known_error": "In our tests on 74 crystals, 83 quadrupole couplings of various elements lay typically 10% from the measured ones, and within 25% four times in five, though small ones can be far off."}, "notes": ["The gradients are for atoms at rest. Vzz is the tensor's principal value of largest size. A coupling is the size of eQVzz/h, for the isotope's tabulated quadrupole moment Q (Stone, IAEA, INDC(NDS)-0833, 2021). A site's number counts its element's sites in the structure's order.", "Spin–orbit coupling is left out, which can move the gradients at and beside Sn. In our tests it moved some heavy elements' by next to nothing, and Bi's in Bi₂Se₃ by over half.", "The remaining notes are on the crystal's structure and ground state.", "The gap of a halide in r²SCAN+rVV10 is typically 25 to 35% too narrow, by our tests."], "values": {"sites": {"Sn": {"Vzz_1e21_V_per_m2": -15.1, "asymmetry": 0.46}, "O": {"Vzz_1e21_V_per_m2": -11.2, "asymmetry": 0.18, "Vzz_axis": "at 84° to its shortest bond (to Sn)", "isotope": "17O", "quadrupole_coupling_size_MHz": 6.92, "highest_NQR_line_MHz": 2.06}, "F1": {"Vzz_1e21_V_per_m2": 15.7, "asymmetry": 0.12}, "F2": {"Vzz_1e21_V_per_m2": 14.0, "asymmetry": 0.31}}}, "structure": {"cell": {"a": 5.159, "b": 7.509, "c": 5.164}, "sites": [["Sn", "4a", 0.0125, 0.1674, 0], ["O", "4a", 0.1461, 0.0628, 0.3478], ["F", "4a", 0.1701, 0.3881, 0.0748], ["F", "4a", 0.1811, 0.7407, 0.1782]], "relaxed_in": "r²SCAN+rVV10", "starting_structure": "a calculated one from the Open Quantum Materials Database"}, "ground_state": {"method": "r²SCAN+rVV10", "program": "dft", "energy_above_hull_meV_per_atom": 90, "magnetic_order": "none"}, "notes_on_the_results": {"notes": ["By Löwdin's projections, O's p orbital along the axis of Vzz holds 1.88 electrons, and the two across it 1.61 each on average. These counts move charge from anions to cations, so they compare only between sites with like neighbours, and to about 0.03 electron. In our tests such counts followed large changes of a gradient, but not always those of about 10%."]}, "run_times": {"this_property": ["r²SCAN+rVV10 single point with electric field gradients (16 atoms, 200 k-points): 32 s on 4 vCPUs (AMD EPYC).", "r²SCAN+rVV10 single point (16 atoms, 200 k-points): 44 s on 4 vCPUs (AMD EPYC).", "Together these used 5.1 vCPU-minutes."]}}